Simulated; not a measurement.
{"formula": "CdC12N2H10Br2", "space_group": "P-1", "property": "electric field gradients and quadrupole couplings", "method": {"name": "r²SCAN+rVV10", "program": "dft", "known_error": "In our tests on 74 crystals, 83 quadrupole couplings of various elements lay typically 10% from the measured ones, and within 25% four times in five, though small ones can be far off."}, "notes": ["The gradients are for atoms at rest. Vzz is the tensor's principal value of largest size. A coupling is the size of eQVzz/h, for the isotope's tabulated quadrupole moment Q (Stone, IAEA, INDC(NDS)-0833, 2021). A site's number counts its element's sites in the structure's order.", "Our tests had no ²H, and no ¹⁴N in a molecule. Where water or a CH₃, NH₃ or NH₄ group turns, a measured coupling is an average, and can be far smaller.", "The remaining notes are on the crystal's structure and ground state.", "The gap in r²SCAN+rVV10 is typically 20 to 30% too narrow, by our tests."], "caution": "Some of these results are doubtful; see the notes after them.", "values": {"sites": {"N": {"Vzz_1e21_V_per_m2": -6.79, "asymmetry": 0.18, "isotope": "14N", "quadrupole_coupling_size_MHz": 3.35, "highest_NQR_line_MHz": 2.67}, "H1": {"Vzz_1e21_V_per_m2": 2.76, "asymmetry": 0.08, "isotope": "2H", "quadrupole_coupling_size_MHz": 0.191, "highest_NQR_line_MHz": 0.147}, "H2": {"Vzz_1e21_V_per_m2": 2.81, "asymmetry": 0.08, "isotope": "2H", "quadrupole_coupling_size_MHz": 0.194, "highest_NQR_line_MHz": 0.15}, "H3": {"Vzz_1e21_V_per_m2": 2.74, "asymmetry": 0.09, "isotope": "2H", "quadrupole_coupling_size_MHz": 0.189, "highest_NQR_line_MHz": 0.146}, "H4": {"Vzz_1e21_V_per_m2": 2.81, "asymmetry": 0.07, "isotope": "2H", "quadrupole_coupling_size_MHz": 0.194, "highest_NQR_line_MHz": 0.149}, "H5": {"Vzz_1e21_V_per_m2": 2.75, "asymmetry": 0.08, "isotope": "2H", "quadrupole_coupling_size_MHz": 0.19, "highest_NQR_line_MHz": 0.146}, "Cd": {"Vzz_1e21_V_per_m2": -7.08, "asymmetry": 0.47}, "C1": {"Vzz_1e21_V_per_m2": 3.09, "asymmetry": 0.83}, "C2": {"Vzz_1e21_V_per_m2": 3.13, "asymmetry": 0.46}, "C3": {"Vzz_1e21_V_per_m2": 2.89, "asymmetry": 0.08}, "C4": {"Vzz_1e21_V_per_m2": 3.69, "asymmetry": 0.17}, "C5": {"Vzz_1e21_V_per_m2": 2.86, "asymmetry": 0.12}, "C6": {"Vzz_1e21_V_per_m2": 3.14, "asymmetry": 0.77}, "Br": {"Vzz_1e21_V_per_m2": -13.6, "asymmetry": 0.16, "Vzz_axis": "at 26° to the line to its nearest atom, an H", "isotope": "79Br", "quadrupole_coupling_size_MHz": 102, "highest_NQR_line_MHz": 51.1}}}, "structure": {"cell": {"a": 3.866, "b": 8.739, "c": 9.343, "alpha": 77.65, "beta": 86.9, "gamma": 82.24}, "sites": [["N", "2i", 0.0608, 0.8333, 0.8277], ["H", "2i", 0.1381, 0.3499, 0.0294], ["H", "2i", 0.1403, 0.5176, 0.2108], ["H", "2i", 0.176, 0.6258, 0.3904], ["H", "2i", 0.2823, 0.8492, 0.4724], ["H", "2i", 0.2613, 1.003, 0.6696], ["Cd", "1a", 0, 0, 0], ["C", "2i", 0.0447, 0.3107, 0.141], ["C", "2i", 0.0653, 0.5687, 0.4943], ["C", "2i", 0.0467, 0.4035, 0.2435], ["C", "2i", 0.068, 0.6528, 0.6122], ["C", "2i", 0.1862, 0.8012, 0.5819], ["C", "2i", 0.1757, 0.8869, 0.6908], ["Br", "2i", 0.5285, 0.8109, 0.1658]], "relaxed_in": "r²SCAN+rVV10", "starting_structure": "a measured one from the Crystallography Open Database"}, "ground_state": {"method": "r²SCAN+rVV10", "program": "dft", "energy_above_hull_meV_per_atom": 191, "magnetic_order": "none"}, "notes_on_the_results": {"notes": ["By Löwdin's projections, Br's p orbital along the axis of Vzz holds 1.94 electrons, and the two across it 1.87 each on average. These counts move charge from anions to cations, so they compare only between sites with like neighbours, and to about 0.03 electron. In our tests an imbalance of under 0.2 electron followed the gradient poorly.", "Where the asymmetry is near 1, Vzz's sign and axis say little."]}, "run_times": {"this_property": ["r²SCAN+rVV10 single point with electric field gradients (27 atoms, 144 k-points): 11 s on 16 vCPUs (AMD EPYC).", "r²SCAN+rVV10 single point (27 atoms, 144 k-points): 16 s on 16 vCPUs (AMD EPYC).", "Together these used 7.2 vCPU-minutes."]}}